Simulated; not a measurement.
{"formula": "MgZnO2", "space_group": "R-3m", "property": "point defect", "of": {"defect": "interstitial H"}, "method": {"name": "HSE06 supercell at one k-point, with the atoms held where r²SCAN left them after a search in PBEsol, and corrected for its size", "program": "VASP 6.6.1, with our DFT code for the band gap and the permittivities, and pydefect 0.10.1 for the correction", "known_error": "Hydrogen's levels were 0.09 eV from measured ones on average in eight semiconductors, though in wide gaps it came out deep where a shallow state is also seen."}, "notes": ["Charges from +1 to −1 were calculated, in a supercell of 80 atoms whose images lie 9.9 Å apart. There, at one mean-value k-point, away from Γ, VASP relaxed ten defect structures with PBEsol, and then, with r²SCAN, the best at each charge that the defect held. A relaxation stops, often at its first step in the second functional, once it is predicted to gain under 4 meV more in the first or 8 meV in the second, and that gain is counted. One that runs out of steps may have up to 50 meV left. The size correction (after Kumagai and Oba) uses a static permittivity of 14.0 to 16.5 by axis.", "Only its likeliest places were calculated, so a lower one may have been missed. Only the nearest neighbours are listed, so longer bonds may be left out.", "The remaining notes are on the crystal's structure and ground state.", "The gap in r²SCAN is typically 20 to 30% too narrow, by our tests."], "caution": "Some of these results are doubtful; see the notes after them.", "structure": {"cell": {"a": 3.001, "c": 14.626}, "sites": [["Mg", "3a", 0, 0, 0], ["Zn", "3b", 0, 0, 0.5], ["O", "6c", 0, 0, 0.2523]], "relaxed_in": "r²SCAN", "starting_structure": "a calculated one from the Alexandria database"}, "values": {"host_band_gap_eV": 4.47, "stable_charges": [1, -1], "transition_levels": [{"charges": "+1/-1", "above_valence_band_eV": 4.27, "below_conduction_band_eV": 0.2}]}, "ground_state": {"method": "r²SCAN", "program": "our DFT code", "energy_above_hull_meV_per_atom": 50, "magnetic_order": "none"}, "notes_on_the_results": {"notes": ["VASP then ran HSE06 on four of the defect's structures and on the perfect cell, with the atoms held. Those are the states that were stable in r²SCAN or might become so, and the hybrid hasn't tested any other charge. The valence-band top is the perfect cell's highest level, moved by r²SCAN's step from its k-point to the true top, and the gap of 4.5 eV is HSE06's by our DFT code.", "As the Fermi level rises through the gap, the defect's charge goes from +1 to −1. (+1/−1) lies 4.27 eV above the valence-band top and 0.20 eV below the conduction-band bottom. It takes more than one electron at once (negative U), and there the charge 0 lies 0.18 eV higher by a hydrogen-like estimate.", "Counting from the valence-band top, the study from r²SCAN's energies, in the same gap, has (+1/−1) at 4.25 eV.", "At a charge of +1, it has 1 O at 0.97 Å. At a charge of −1, it has 3 Zn at 1.72 Å and 1 Mg at 1.91 Å.", "HSE06 often makes so wide a gap too narrow, by a few tenths of an eV or, in the widest, by over 2 eV, so levels may lie further from one edge or both than is given, and one just inside the true gap may be missed."]}, "run_times": {"this_property": ["Our DFT code, r²SCAN single point (4 atoms, 256 k-points): 5 s on 4 vCPUs (AMD EPYC).", "Our DFT code, HSE06 single point with band energies (4 atoms, 196 k-points, bands at 2 k-points): 9 s on 16 vCPUs (AMD EPYC).", "Our DFT code, r²SCAN single point with band energies (4 atoms, 500 k-points, bands at 4 k-points): 3 s on 4 vCPUs (AMD EPYC).", "Our DFT code, r²SCAN DFPT Γ-point phonons, permittivity and Born charges with their ground state (4 atoms, 256 k-points, further k-points of its own for the field's response): 10 s on 4 vCPUs (AMD EPYC).", "pydefect, finite-size charge corrections, 18 runs: 2 to 4 s each on 4 vCPUs (Intel Xeon), summing to 41 s.", "Its runs, timed or not, include those on the perfect crystal, and the semilocal search for the defect's structures."]}}